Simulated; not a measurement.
{"formula": "SrMg2CoGa", "space_group": "P4/mmm", "property": "altermagnetism and spin splitting", "method": {"name": "r²SCAN", "program": "dft", "known_error": "Its classing of a given order agreed with a second analysis for all 137 antiferromagnets in our tests, so it is as sure as the calculated order and structure."}, "notes": ["The remaining notes are on the crystal's structure and ground state.", "r²SCAN puts the magnetic metals Cr, Fe and Co too low in energy beside many of their compounds, so one that has been made can seem unstable, most of all where that element is among its competing phases.", "r²SCAN can give a metal moments that are too large, or that the real one lacks, and can choose the wrong order."], "structure": {"cell": {"a": 4.906, "c": 4.673}, "sites": [["Sr", "1a", 0, 0, 0], ["Mg", "2e", 0, 0.5, 0.5], ["Co", "1d", 0.5, 0.5, 0.5], ["Ga", "1c", 0.5, 0.5, 0]], "relaxed_in": "r²SCAN", "starting_structure": "a calculated one from the Alexandria database"}, "values": {"is_altermagnet": false, "largest_spin_moment_within_a_sphere_μB": 1.16}, "ground_state": {"method": "r²SCAN", "program": "dft", "energy_above_hull_meV_per_atom": 147, "magnetic_order": "antiferromagnetic"}, "notes_on_the_results": {"notes": ["In the calculated order, spins are opposed in all of the Co–Co pairs at 4.67 Å and in all at 4.91 Å. The real crystal's pattern can be another.", "It isn't an altermagnet, since a translation takes one spin's atoms to the other's, which makes the two spins' bands the same at every k-point. None of the orders that were searched is one."]}}